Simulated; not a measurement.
{"formula": "Sn4Se3S2", "space_group": "C2/m", "property": "band gap", "method": {"name": "HSE06, without phonons or spin–orbit coupling, but for the values that name the coupling", "program": "dft", "known_error": "In our tests HSE06 closed several narrow gaps, of up to 0.3 eV, and an optical one of 0.75 eV. A zero can also be false where the real crystal has a lower symmetry."}, "notes": ["The calculation keeps the crystal's symmetry, so it could miss a gap that needs orbitals or charges to order, or atoms to pair."], "values": {"band_gap_eV": 0.0, "band_gap_with_spin_orbit_eV": 0.0}, "structure": {"cell": {"a": 13.532, "b": 4.088, "c": 10.129, "beta": 121.91}, "sites": [["Sn", "4i", 0.2089, 0, 0.3165], ["Sn", "4i", 0.4007, 0, 0.1071], ["Se", "2a", 0, 0, 0], ["Se", "4i", 0.19, 0, 0.795], ["S", "4i", 0.3863, 0, 0.6133]], "relaxed_in": "r²SCAN+rVV10", "starting_structure": "a calculated one from the Alexandria database"}, "ground_state": {"method": "r²SCAN+rVV10", "program": "dft", "energy_above_hull_meV_per_atom": 73, "band_gap_eV": 0.0, "band_gap_with_spin_orbit_eV": 0.0, "magnetic_order": "none"}, "notes_on_the_results": {"notes": ["When HSE06 is made self-consistent with spin–orbit coupling, there is still no gap."]}, "run_times": {"this_property": ["HSE06 single point with band energies (9 atoms, 81 k-points, bands at 8 k-points): 3.6 min on 16 vCPUs (AMD EPYC).", "r²SCAN+SOC single point with band energies (9 atoms, 120 k-points, with a search for the band edges over many further k-points): 38 s on 16 vCPUs (AMD EPYC).", "HSE06+SOC single point with band energies (9 atoms, 81 k-points, bands at 4 k-points): 13 min on 32 vCPUs (AMD EPYC).", "r²SCAN single point (9 atoms, 48 k-points): 14 s on 4 vCPUs (AMD EPYC).", "r²SCAN single point (9 atoms, 400 k-points): 14 s on 16 vCPUs (AMD EPYC).", "r²SCAN single point with band energies (9 atoms, 200 k-points, bands at 283 k-points): 18 s on 16 vCPUs (AMD EPYC).", "Together these used 8.5 vCPU-hours."]}}